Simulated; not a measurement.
{"formula": "ScSn2", "space_group": "I4_1/amd", "property": "surface energy and work function", "of": {"face": "(1 0 1)", "termination": "Sc, with Sn at 0.32 Å, Sn at 0.71 Å, Sc at 1.05 Å and Sn at 1.37 Å beneath it as cut"}, "method": {"name": "r²SCAN on a slab", "program": "dft", "known_error": "In our r²SCAN tests, work functions were 0.2 eV too low on average and up to 0.7 (37 faces of 16 crystals), and five elements' mean surface energies within 21% of measurement; compounds' are untested."}, "notes": ["The surface stress is rough: in our test on one face of a metal, it went from 0.8 to 1.9 N/m with the mesh and the thickness.", "The cut breaks 20.8 Sc–Sn (3.04 to 3.33 Å) and 13.4 Sn–Sn (2.95 to 3.59 Å) bonds per nm², for the two new faces together.", "The slab is bare and stoichiometric. A learned potential (PET-OMat) chose its cut and starting positions, from which r²SCAN relaxed it. A reconstruction may have been missed, and no other thickness was tried.", "The values leave out spin–orbit coupling."], "caution": "Some of these results are doubtful; see the notes after them.", "values": {"surface_energy_J_per_m2": 0.95, "work_function_eV": 3.83, "tensile_surface_stress_averaged_over_directions_N_per_m": 1.7, "outer_atoms_move_out_from_slab_middle_A": {"Sc": -0.38}}, "structure": {"origin_choice": 2, "cell": {"a": 4.241, "c": 31.395}, "sites": [["Sc", "8e", 0, 0.25, 0.0491], ["Sn", "4a", 0, 0.75, 0.125], ["Sn", "4b", 0, 0.25, 0.375], ["Sn", "8e", 0, 0.25, 0.2174]], "relaxed_in": "r²SCAN", "starting_structure": "a measured one from the Crystallography Open Database", "slab": {"atoms": 36, "thickness_A": 12.6, "surface_cell": {"a": 4.24, "b": 15.98, "gamma": 97.6}}}, "ground_state": {"method": "r²SCAN", "program": "dft", "energy_above_hull_meV_per_atom": 0, "magnetic_order": "none"}, "notes_on_the_results": {"notes": ["Another cut of this face, which the learned potential puts about as low or lower, wasn't calculated to the end or failed a check."]}, "run_times": {"this_property": ["The learned potential PET-OMat, first guess at the structure, which DFT may not use (12 atoms): 22 s on 4 vCPUs (AMD EPYC).", "The learned potential PET-OMat, screening and relaxations of candidate slabs, 3 runs (at most 112 atoms): from 83 s (1 face) to 6.1 min (14 faces) on 16 vCPUs (AMD EPYC), summing to 9.0 min.", "r²SCAN relaxation in a fixed cell, 4 runs (cell with vacuum): from 13 s (12 atoms, 81 k-points, 4 steps) to 2.6 min (36 atoms, 27 k-points, 10 steps) on 16 vCPUs (AMD EPYC), summing to 5.6 min.", "r²SCAN single point, 7 runs: from 17 s (12 atoms, 169 k-points, cell with vacuum) to 1.8 min (36 atoms, 52 k-points, cell with vacuum) on 16 vCPUs (AMD EPYC), summing to 6.8 min.", "Together these used 5.7 vCPU-hours.", "These runs were for 4 cuts of its faces together."]}}